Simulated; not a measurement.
{"formula": "BaZnFeF7", "space_group": "P2_1/c", "property": "refractive index and optical absorption", "method": {"name": "r²SCAN+U by independent particles, moved to HSE06's gap, without excitons, local fields, phonons or spin–orbit coupling", "program": "dft", "known_error": "We have no test on magnets, and in our tests on 54 other crystals with direct gaps over 1.2 eV, it missed the refractive index measured below the gap by 3% on average."}, "notes": ["In a magnet one shift for all transitions is crude, and those within an ion's own shell, which colour many such crystals, are missing.", "The onsets share the error of HSE06's gap. In our tests on 44 magnetic insulators of 3d metals, HSE06 missed the measured gap, mostly an edge of absorption, by 0.7 eV on average, and was usually too wide.", "Coordinates of k are in the reciprocal axes of the conventional cell.", "The remaining notes are on the crystal's structure and ground state.", "In our tests on five chlorides and bromides, the gap in r²SCAN with a U was up to 1.5 eV too narrow. We have tested no fluoride, whose gap may be several eV too narrow.", "r²SCAN+U can choose the wrong magnetic order, or give one to a crystal that really has none."], "caution": "The crystal's structure or ground state is in some doubt; see the notes after the results.", "values": {"refractive_index_at_long_wavelengths": 1.56, "electronic_permittivity": 2.42, "refractive_index_at_589_nm": 1.57, "refractive_index_at_589_nm_by_polarisation": {"at 33° from a": 1.56, "along b": 1.57, "at 36° from c": 1.58}, "birefringence_at_long_wavelengths": 0.016, "birefringence_at_589_nm": 0.017, "abbe_number": 59, "onset_of_direct_absorption_at_1_per_μm_eV": 5.09, "onset_above_band_gap_eV": 0.0, "onset_of_direct_absorption_at_10_per_μm_eV": 6.46, "direct_absorption_at_589_nm_per_μm": 0, "efficiency_of_an_ideal_solar_cell_0.5_μm_thick_by_direct_absorption_percent": 0.0}, "structure": {"cell": {"a": 5.573, "b": 9.926, "c": 9.554, "beta": 92.85}, "sites": [["Ba", "4e", 0.2394, 0.1813, 0.0015], ["Zn", "4e", 0.2006, 0.6027, 0.8102], ["Fe", "4e", 0.3028, 0.609, 0.1877], ["F", "4e", 0.0239, 0.7095, 0.247], ["F", "4e", 0.1104, 0.5412, 0.6255], ["F", "4e", 0.1338, 0.0509, 0.6278], ["F", "4e", 0.2433, 0.6917, 0.001], ["F", "4e", 0.3864, 0.0572, 0.3783], ["F", "4e", 0.3904, 0.5404, 0.367], ["F", "4e", 0.4779, 0.7222, 0.7474]], "relaxed_in": "r²SCAN+U (U = 2.5 eV on Fe)", "starting_structure": "a measured one from the Crystallography Open Database"}, "ground_state": {"method": "r²SCAN+U", "program": "dft", "energy_above_hull_meV_per_atom": 0, "magnetic_order": "antiferromagnetic", "kind_of_order_is_decided_in_this_method": false}, "notes_on_the_results": {"notes": ["Every transition is moved up by 1.59 eV, which makes the least direct gap 5.09 eV, as in HSE06. That is also its band gap.", "The transition across r²SCAN+U's least direct gap, at the zone-boundary point k = (0.5, 0.5, 0), is weak: its Kane energy 2|p|²/m is 0.03 eV, as a mean over polarisations. That is summed over the 2 transitions within about 0.03 eV of the lowest. No transition at that point up to 3.0 eV higher has a mean Kane energy of 1 eV.", "The polarisations' onsets lie close together: their spread, from where one reaches 1 per μm to where all do, is 0.02 eV.", "Up to 12 eV, the mean ε₂, smoothed, has peaks of 1.1 at 7.0 eV and 0.94 at 8.4 eV.", "The remaining notes are on the crystal's structure and ground state.", "The magnetic order is undecided, since the lowest states are too close to rank with confidence."]}, "run_times": {"this_property": ["HSE06 single point with band energies (40 atoms, 12 k-points, bands at 9 k-points, spin-polarised): 5.2 min on 16 vCPUs (AMD EPYC).", "r²SCAN+U single point with independent-particle optics, 2 runs (40 atoms, 84 k-points, spin-polarised): 3.8 min (1 k-point for the optics, 107 empty bands) and 33 min (155 empty bands) on 16 vCPUs (AMD EPYC).", "Together these used 11 vCPU-hours."]}}